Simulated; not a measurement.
{"formula": "YRhZn", "space_group": "Pnma", "property": "phonon-limited electrical resistivity", "method": {"name": "Harmonic phonons and their coupling to the electrons by linear response in r²SCAN, without spin–orbit coupling, and then the Boltzmann equation, whose result our own script scales to the converged plasma energy", "program": "dft", "known_error": "In our tests it gave 0.35 to 1.6 times the measured resistivities of 37 compounds, and typically 0.85 times."}, "notes": ["The mesh of phonons stands for a supercell 11 Å wide. The electrons' smearing of 0.4 eV, with which the phonons were calculated, can hide a weak charge-density wave. For the sums over the Fermi surface, the phonons and their coupling were interpolated onto a much denser mesh.", "The resistivity that is given without an axis is the inverse of the conductivity's mean over directions, the mean free path is a mean too, and the plasma energy a root mean square.", "In our tests on 20 superconductors, λ in r²SCAN was typically 1.5 times the value inferred from experiment."], "caution": "Some of these results are doubtful; see the notes after them.", "structure": {"cell": {"a": 6.912, "b": 4.056, "c": 7.993}, "sites": [["Y", "4c", 0.0347, 0.25, 0.1859], ["Rh", "4c", 0.2605, 0.25, 0.8801], ["Zn", "4c", 0.1409, 0.25, 0.5652]], "relaxed_in": "r²SCAN", "starting_structure": "a calculated one from the Materials Project"}, "values": {"resistivity_300K_microohm_cm": 30, "resistivity_by_axis_300K_microohm_cm": {"a": 28, "b": 22, "c": 52}, "resistivity_rise_300K_percent_per_K": 0.35, "resistivity_77K_microohm_cm": 5.6, "resistivity_of_8nm_wire_along_best_of_three_axes_300K_microohm_cm": 31, "current_weighted_mean_free_path_300K_nm": 6.1, "drude_lifetime_300K_fs": 11, "electronic_thermal_conductivity_by_wiedemann_franz_300K_W_per_m_K": 25, "plasma_energy_eV": 3.9, "plasma_energy_by_axis_eV": {"a": 4.0, "b": 4.6, "c": 3.0}, "root_mean_square_fermi_speed_1e6_m_per_s": 0.47, "states_of_both_spins_at_fermi_level_per_eV_per_atom": 0.5, "electron_phonon_coupling_lambda": 0.4, "transport_electron_phonon_coupling": 0.4, "phonon_energy_below_which_half_of_the_transport_coupling_lies_meV": 13, "phonon_energy_below_which_half_of_the_resistivity_at_77K_lies_meV": 11}, "ground_state": {"method": "r²SCAN", "program": "dft", "energy_above_hull_meV_per_atom": 0, "magnetic_order": "none"}, "notes_on_the_results": {"notes": ["In μΩ cm, the resistivity is 1207 times the transport coupling, λ_tr, over the square of the plasma energy in eV, times 0.98 for how fully 300 K excites the phonons, and times 0.97 for the rest: the current favours the states that scatter least, and the bands change within kT of the Fermi level. The rise with temperature and the value at 77 K are by Ziman's formula, which at 77 K lay 10 to 80% above the full Boltzmann equation in our tests.", "The wire is a square one along b, the best of three directions at right angles, whose walls scatter every electron diffusely. Wires in other directions may differ: in our two tests on cubic metals, they gave up to 7% more in NiAl, and about twice as much in ReO₃.", "The mean free path isn't scaled to the converged plasma energy, and its convergence with the mesh for the Fermi surface wasn't checked. With an eighth of the points on the mesh for the Fermi surface, the resistivity comes out within 1%, and the wire's differs by 1%. The full mesh's density of states is within 3% of the converged one. The phonons' own mesh wasn't refined. At q = (0, 0, 0.5), q = (0, 0.5, 0.5), q = (0.5, 0, 0.5) and q = (0.5, 0.5, 0.5) in the reciprocal axes of the cell that is given, where a distortion would double the primitive cell, the phonons are merely interpolated, so an instability there could be missed.", "The remaining notes are on the crystal's structure and ground state.", "Learned potentials relaxed some other structures of this formula and put them higher, and DFT didn't calculate them, so one may still be lower."]}, "run_times": {"this_property": ["r²SCAN single point (12 atoms, 54 k-points): 18 s on 4 vCPUs (Intel Xeon).", "r²SCAN single point (12 atoms, 400 k-points): 8 s on 16 vCPUs (AMD EPYC).", "r²SCAN relaxation (12 atoms, 168 k-points, 2 steps): 6 s on 16 vCPUs (AMD EPYC).", "r²SCAN DFPT electron–phonon coupling with its ground state, Boltzmann resistivity and Eliashberg equations (12 atoms, 216 k-points, 8-point q-mesh, 4,096-point fine k- and q-mesh): 2.3 h on 60 vCPUs (Intel Xeon).", "Together these used 140 vCPU-hours."]}}